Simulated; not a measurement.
{"title": "Diffusion of Y through Ti₂AlC, by Al vacancies", "series": ["Guests in Ti₂AlC, on the Al site", "Y in conducting carbides, on a metal's site"], "method": "Plane-wave PAW DFT in our DFT code, in a neutral periodic cell of the ideal crystal, of fixed size, at 0 K, with no zero-point energy or spin–orbit coupling. The learned potential PET-OMat-S 1.0 proposed starting structures, and gives none of the values. r²SCAN relaxed them with quicker settings: a 2×2×2 k-mesh, a smearing of 0.2 eV, coarser grids, larger cores for a host's late metals, and plane waves that fade out around 390 eV. r²SCAN's energies are single points at those structures, on a 6×6×5 mesh (interpolated from a coarser one) with that cutoff at 390 eV and a search for lower electronic and magnetic states, and are extrapolated from a smearing of 0.1 eV to none. PBEsol, RPBE and optB86b-vdW gave single points on the coarse mesh, with spin only where r²SCAN has moments and with those structures stretched to each one's own lattice, and take r²SCAN's correction for the mesh.", "search": "The potential found 8 forms and tried 31 paths between them. r²SCAN then made 6 relaxations, screened the saddles that could matter by single points, and made 3 climbing-image elastic bands, from bent starts. No saddle's vibrations were calculated. The search allows one vacancy, within 6.1 Å of the guest, and at most one host atom on a wrong site, so it leaves out clusters of vacancies. This is diffusion through the perfect lattice, while in a real film grain boundaries are often much faster.", "definitions": "The migration barrier is the highest saddle of the lowest path found on which the guest can travel without end, over the defect's lowest form. The pair has to travel as a whole, so the vacancy must also get round the guest, or leave it and come back. A binding energy is positive where the two attract. The activation energies are the highest saddle over the lone guest on its site, with and without the cost of making the vacancy, and hold at low temperature while few guests are paired. But where a vacancy costs less than the binding energy, most guests on these sites are paired in equilibrium, so the one with equilibrium vacancies counts from the pair, and equals the migration barrier. Clusters aren't allowed for. A guest that prefers another sort of site has to pay that difference too. A removed host atom joins its own pure element (hexagonal close-packed Ti; face-centred cubic Al; diamond), so energies for different sites aren't for one equilibrium. A relaxation volume is by how much the defect would swell the crystal at a fixed shape (which the bulk modulus also assumes), and directions are on the conventional cell's three axes.", "known_errors": "Against measurements, the main method's activation energies with equilibrium vacancies, taken at a pure element's chemical potential or midway between the two and not at these records' narrower limits, were 51% off on average (2.25 eV, and at worst 101% too high, for Mo in MoSi₂) for 10 cases in TiC, ZrC, NbC, NiAl, MoSi₂, TiSi₂, CoSi₂ and TiN, and 9 were too high. That misses our mark for the values. The other functionals erred alike. The cell's size and the search's limits explain a part. The rest, which wasn't tested, is probably that real samples are off stoichiometry, and diffuse by clusters of defects or along boundaries. So diffusion in a real film may be many decades faster. The barrier wasn't checked apart from the other terms. In tests, a final mesh 1.6 times as dense moved 9 barriers by 0.01 eV on average (0.4% of their size, and 0.03 eV at most), and 21 vacancies' formation energies by 0.03 eV on average (1.4% of their size, and 0.13 eV at most). Cells of twice the size moved 14 barriers by 0.09 eV on average (3.0% of their size, and 0.39 eV at most), and 12 vacancies' formation energies by 0.07 eV on average (2.3% of their size, and 0.29 eV at most). VASP in our DFT code's place moved 7 barriers by 0.01 eV on average (0.3% of their size, and 0.02 eV at most), and 4 vacancies' formation energies by 0.01 eV on average (0.3% of their size, and 0.02 eV at most). The search can miss a lower path or form. Of 53 routes that a test searched again, twice as hard and with other potentials, 4 ended with a saddle or a resting form over 0.1 eV lower, and 2 with one that much higher, by up to 23% of the barrier. Binding energies are less sure in proportion. The denser mesh moved 7 of them by 0.03 eV on average (9% of their size, and 0.06 eV at most), and the larger cells moved 10 by 0.04 eV (10%, and 0.14 eV at most).", "host": {"name": "Ti₂AlC", "structure": "layered MAX phase", "space_group": "P6_3/mmc (194)", "r²SCAN lattice constants, Å": [3.055, 3.055, 13.717], "r²SCAN bulk modulus, GPa": 147, "supercell": "128 sites, at least 12.22 Å from their images", "formation energy, eV per atom": {"r²SCAN": -0.83, "PBEsol": -0.77, "RPBE": -0.74, "optB86b-vdW": -0.77}, "r²SCAN mean Bader charges, e": {"Ti": 1.45, "Al": -0.82, "C": -2.07}}, "values": {"migration barrier, eV": {"r²SCAN": 0.79, "PBEsol": 0.84, "RPBE": 0.81, "optB86b-vdW": 0.81}, "vacancy's formation energy, eV": {"against pure Al": {"r²SCAN": 3.05, "PBEsol": 3.01, "RPBE": 2.76, "optB86b-vdW": 3.0}}, "activation energy with equilibrium vacancies, eV": {"against pure Al": {"r²SCAN": 3.85, "PBEsol": 3.87, "RPBE": 3.59, "optB86b-vdW": 3.83}}, "binding energy of the lowest pair, eV": {"r²SCAN": -0.02, "PBEsol": -0.02, "RPBE": -0.02, "optB86b-vdW": -0.02}, "activation energy at a fixed concentration of vacancies, eV": {"r²SCAN": 0.81, "PBEsol": 0.86, "RPBE": 0.83, "optB86b-vdW": 0.83}, "r²SCAN binding energy of a pair 5.29 Å apart, partly with the quicker settings, eV": 0.0, "the path's highest hop that moves the guest": {"in which": "the guest moves 2.79 Å", "its top over the lowest pair, eV": {"r²SCAN": 0.35, "PBEsol": 0.37, "RPBE": 0.38, "optB86b-vdW": 0.37}}, "directions": "That barrier is for travel within the (0 0 1) plane or any equivalent. No way in all three dimensions was established. A vacancy that goes further than 6.1 Å from the guest wasn't tried, and might open more directions at that barrier.", "agreement": "r²SCAN, PBEsol, RPBE and optB86b-vdW put the migration barrier from 0.79 to 0.84 eV, a spread of 6% of r²SCAN's value."}, "rates": {"about": "Each is log₁₀ of a rate in s⁻¹, as ν exp(−E/kT) with that functional's energy. ν is 3.6 THz, the frequency in a sine-shaped well of the limiting hop's r²SCAN height, length and mass. That leaves out the entropy and the number of equivalent hops, which can add two or more decades, and an error of 0.1 eV is 0.75 decades at 400 °C.", "one pair's passages over the highest saddle": {"100 °C": {"r²SCAN": 1.9, "PBEsol": 1.2, "RPBE": 1.6, "optB86b-vdW": 1.6}, "400 °C": {"r²SCAN": 6.6, "PBEsol": 6.3, "RPBE": 6.5, "optB86b-vdW": 6.5}, "800 °C": {"r²SCAN": 8.8, "PBEsol": 8.6, "RPBE": 8.7, "optB86b-vdW": 8.8}}}, "the lowest form, in r²SCAN": {"form": "The guest is on a site of Al, 0.02 Å from its centre. Empty site: Al (5.3 Å from the guest).", "guest's nearest atoms' distances, Å": {"Ti": [2.95, 2.95, 2.95, 2.95, 2.97, 2.97], "Al": [3.13, 3.13, 3.14, 3.14, 3.15, 3.15]}, "guest's Bader charge, e": 0.76, "guest's Bader volume, Å³": 19.0, "guest's moment, μB": 0.0, "relaxation volume, Å³": 9.0, "atoms around the guest (x y z from it, Å)": "Ti 1.57 -0.88 -2.34; Ti -1.58 -0.88 -2.34; Ti 1.57 -0.88 2.34; Ti -1.57 -0.88 2.34; Ti 0.00 1.82 -2.34; Ti 0.00 1.82 2.34; Al -1.68 -2.64 0.00; Al 1.68 -2.64 0.00; Al 1.51 2.75 0.00; Al -1.51 2.75 0.00; Al 3.15 -0.02 0.00; Al -3.15 -0.02 0.00"}, "the highest saddle, in r²SCAN": {"on a hop in which": "an atom of Al moves 3.2 Å", "that atom's nearest atoms' distances, Å": {"Al": [2.6, 2.96], "Ti": [2.69, 2.69, 3.03, 3.03, 3.1, 3.1]}, "guest's nearest atoms' distances, Å": {"Ti": [2.65, 2.65, 3.11, 3.11, 3.35, 3.35], "Al": [3.0, 3.07, 3.39]}, "guest's Bader charge, e": 0.64, "guest's Bader volume, Å³": 20.9, "guest's moment, μB": 0.0, "relaxation volume, Å³": 10.0, "atoms around the guest (x y z from it, Å)": "Ti 1.04 -0.25 2.43; Ti 1.04 -0.24 -2.43; Al 2.90 0.75 0.00; Al -2.12 -2.21 0.00; Ti -2.03 -0.27 2.34; Ti -2.03 -0.27 -2.34; Ti -0.49 2.36 2.32; Ti -0.49 2.36 -2.32; Al 0.98 3.24 0.00"}, "path": {"about": "Energies here are r²SCAN's with the quicker settings, over form A, which is the lowest with the final ones. These hops can be repeated without end, and each round advances the guest by 2.65 Å along [1 -1 0] on average.", "forms": {"A": {"energy, eV": 0.0, "form": "The guest is on a site of Al, 0.02 Å from its centre. Empty site: Al (5.3 Å from the guest)."}, "B": {"energy, eV": -0.02, "form": "The guest is on a site of Al, 0.13 Å from its centre. Empty site: Al (2.9 Å from the guest)."}}, "hops": [{"from": "B", "to": "A", "in which": "an atom of Al moves 3.2 Å", "top, eV": 0.72}, {"from": "A", "to": "B", "in which": "an atom of Al moves 3.2 Å", "top, eV": 0.72}, {"from": "B", "to": "B", "in which": "an atom of Al moves 3.1 Å", "top, eV": 0.48}, {"from": "B", "to": "B", "in which": "the guest moves 2.79 Å", "top, eV": 0.28}]}, "run_times": ["r²SCAN relaxation of the perfect supercell, in our DFT code (128 atoms): 74 s on 16 vCPUs (AMD EPYC).", "r²SCAN single points at the full cutoff, on the fine mesh with a search for lower electronic states, and on the coarse mesh, in our DFT code, 2 runs (127 to 128 atoms): 352 to 357 s each on 32 vCPUs (AMD EPYC).", "single points in PBEsol, RPBE, optB86b-vdW, in our DFT code, 2 runs (127 to 128 atoms): 167 to 175 s each on 8 vCPUs (AMD EPYC).", "relaxations of a reference crystal or molecule in each functional, in our DFT code, 10 runs (1 to 8 atoms): 4 to 49 s each on 8 vCPUs (AMD EPYC, Intel Xeon).", "a search for forms and paths with the learned potential PET-OMat-S 1.0, which only proposes structures (127 atoms): 316 s on 8 vCPUs (Intel Xeon).", "a stretch of the search for the lowest path, which is many r²SCAN relaxations and elastic bands, in our DFT code (127 atoms): 82 s on one H100.", "r²SCAN single points at the full cutoff, on the fine mesh with a search for lower electronic states, and on the coarse mesh, in our DFT code, 6 runs (127 to 128 atoms): 44 to 142 s each on one H100.", "single points in PBEsol, RPBE, optB86b-vdW, in our DFT code, 2 runs (127 to 128 atoms): 38 to 78 s each on one H100.", "a search for single sites' forms with the learned potential PET-OMat-S 1.0, which only proposes structures, 2 runs (127 to 128 atoms): 65 to 171 s each on 4 vCPUs (Intel Xeon).", "r²SCAN relaxations of one site, in our DFT code, 2 runs (127 to 128 atoms): 98 to 107 s each on 8 vCPUs (AMD EPYC, AMD EPYC 9755)."]}